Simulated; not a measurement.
{"material": "ZrO2 with V on 3.12% of the cation sites and N on 1.56% of the anion sites, stress-free", "series": ["Fluorite oxides with 1 V on cation sites and 1 N on anion sites, in a cell of 32 formula units, stress-free: the host changes", "ZrO2 with 1 X on cation sites and 1 N on anion sites, in a cell of 32 formula units, stress-free: the element X changes", "ZrO2 with n V on cation sites and n N on anion sites, in a cell of 32 formula units, stress-free: the number n changes"], "method": "Plane-wave PAW DFT in our DFT code, with static nuclei, in a neutral periodic cell of 32 formula units, Zr31VO63N. Structures were searched with the learned potential PET-MAD, which also proposed the steps, and relaxed on r²SCAN+rVV10's forces at the k-point (¼, ¼, ¼). Values in r²SCAN, PBEsol and LDA are each relaxed again in that functional, on its own lattice, and HSE06's are single points on the r²SCAN+rVV10 structures. Energies, gaps and charges are taken on four k-points that include Γ, after a search for lower electronic states, which also tries spin in the main method, and in the others if the gap is narrow. A gap is between the last filled and the first empty level there, a defect's included. The smooth cutoff is centred at 570 eV, or 510 eV in HSE06. The cell's edges are free and its angles held, but for the monoclinic phase's own. The polar phase's long axis is a, its polar and spacer layers alternate along b, and its polar axis is c. Space groups are those of the pure oxides. Each phase was tested for a plateau by relaxing its atoms further, towards 0.001 eV/Å, and then its cell if they moved, and any fall of over 0.5 meV per formula unit was kept. The cations are in one fixed quasi-random arrangement. Coordinations are Hoppe's effective ones, with their weighted bond lengths. PET-MAD tried each compensating vacancy or guest anion on each site in turn, separately in each stress-free phase. The search for the tetragonal phase leans against forms in which Hf and Zr lose their eighth bond, and of two searches for a sevenfold phase, one that keeps it whole is preferred to one that half collapses. Two cells' levels are lined up by the mean electrostatic potential at their O atoms. There is no vibrational, surface or interface energy.", "known_errors": ["The checks against measurements give mean differences, for r²SCAN+rVV10 unless another method is named. Our marks were set beforehand. A value's is in brackets, and changes between compositions or stresses have to be within 50% of their size, with 80% going the right way.", "The polar phase's lattice constants, against measured ones of HfO2 with Ce, Y or Zr and of ZrO2: 0.6% off on 16 values (mark 1%). This met our marks.", "The HSE06 gap, against a film of Hf0.5Zr0.5O2: 6% too high on 1 value (mark 10%). This met our marks.", "The tetragonal phase's energy over the monoclinic's at 0 K, against the heats of that change in hot HfO2 and ZrO2: 28% too high on 2 values (mark 30%); the change is 98% off. This missed our marks.", "Whether the dopants with which one lab found a high remanent polarisation (Y, La, Sr, Ba, Nd, Sm and Er) favour polar over monoclinic HfO2, at 6.25%, more than those with a low one (Al, Ga, In, Mg, Co and Ni): 42 of 42 pairs go the right way. This met our marks. The order within either group wasn't tested.", "Which way HfO2's phases move with more Y, Sr, Ba, Mg or Ce, against experiment: 5 of 6 go the right way. This met our marks. The wrong one is Mg's.", "Other dopants weren't checked, nor the effects of vacancies or strain.", "VASP's r²SCAN+rVV10 differs by 6% on 23 energies (of 36 meV per formula unit on average).", "In undoped crystals, on 33 energies (of 47 meV per formula unit on average), the differences from the RPA are 6% for r²SCAN+rVV10, 33% for r²SCAN, 13% for PBEsol, 35% for LDA and 50% for HSE06.", "A doped cell's stress-free phases are searched twice, the second time harder. So a lower form may remain.", "Another quasi-random arrangement of the dopants changed 84 energies between phases by 24% on average, and 28 meV per formula unit at most."], "energy_over_the_polar_phase_meV_per_formula_unit": {"monoclinic (P2₁/c)": {"r²SCAN+rVV10": -33.4, "r²SCAN": -48.3, "PBEsol": -52.5, "LDA": -40.2, "HSE06": -59.9, "methods_agree_on_the_sign": "yes"}, "antipolar orthorhombic (Pbca)": {"r²SCAN+rVV10": -8.2, "r²SCAN": -2.3, "PBEsol": -6.8, "LDA": -10.8, "HSE06": 2.1, "methods_agree_on_the_sign": "no"}, "tetragonal (P4₂/nmc)": {"r²SCAN+rVV10": 14.6, "r²SCAN": 18.5, "PBEsol": 14.6, "LDA": -1.0, "HSE06": 21.4, "methods_agree_on_the_sign": "too close to tell"}}, "lowest_of_these": {"r²SCAN+rVV10": "monoclinic", "r²SCAN": "monoclinic", "PBEsol": "monoclinic", "LDA": "monoclinic", "HSE06": "monoclinic"}, "changes": {"from": "ZrO2, stress-free", "the monoclinic (P2₁/c) phase's energy over the polar phase's, in meV per formula unit": {"r²SCAN+rVV10": 0.8, "r²SCAN": 2.1, "PBEsol": 0.2, "LDA": -0.7, "HSE06": 2.8, "methods_agree_on_the_sign": "too close to tell"}, "the antipolar orthorhombic (Pbca) phase's energy over the polar phase's, in meV per formula unit": {"r²SCAN+rVV10": 5.6, "r²SCAN": 7.7, "PBEsol": 4.4, "LDA": 2.4, "HSE06": 9.5, "methods_agree_on_the_sign": "yes"}, "the tetragonal (P4₂/nmc) phase's energy over the polar phase's, in meV per formula unit": {"r²SCAN+rVV10": -12.2, "r²SCAN": -11.9, "PBEsol": -11.4, "LDA": -11.1, "HSE06": -10.3, "methods_agree_on_the_sign": "yes"}, "the polar phase's gap, in eV": {"r²SCAN+rVV10": -1.97, "r²SCAN": -1.93, "PBEsol": -1.78, "LDA": -1.82, "HSE06": -1.72, "methods_agree_on_the_sign": "yes"}, "the polar phase's last filled and first empty levels, in eV": {"HSE06": [0.2, -1.52]}}, "phases": {"polar orthorhombic (Pca2₁)": {"search": "PET-MAD relaxed 91 starts, of which 91 kept this phase, and r²SCAN+rVV10 refined 10.", "r²SCAN+rVV10": {"a_b_c_A": [5.279, 5.052, 5.078], "volume_per_cation_site_A3": 33.86, "by_element": {"V": {"coordination": 3.9, "bond_A": 1.835, "bader_charge_e": 2.19}, "Zr": {"coordination": 6.7, "bond_A": 2.143, "bader_charge_e": 2.69}, "O": {"coordination": 3.4, "bond_A": 2.138, "bader_charge_e": -1.34}, "N": {"coordination": 1.0, "bond_A": 1.642, "bader_charge_e": -1.18}}, "mean_anion_shifts_from_fluorite_A": {"tetragonal_along_a": 0.37, "polar_along_c": 0.275, "antipolar_along_c": 0.275}, "rms_shift_from_the_pure_phase_A": 0.08}, "r²SCAN": {"a_b_c_A": [5.297, 5.064, 5.093]}, "PBEsol": {"a_b_c_A": [5.263, 5.042, 5.066]}, "LDA": {"a_b_c_A": [5.215, 5.006, 5.025]}, "gap_eV": {"r²SCAN+rVV10": 2.43, "r²SCAN": 2.47, "PBEsol": 2.09, "LDA": 2.08, "HSE06": 3.8}, "lowest_sites_found": [{"what": "N", "bonded_sites": ["V", "Zr", "Zr"], "nearest_dopant_A": 2.0}]}, "monoclinic (P2₁/c)": {"search": "PET-MAD relaxed 91 starts, of which 91 kept this phase, and r²SCAN+rVV10 refined 10.", "r²SCAN+rVV10": {"a_b_c_A": [5.29, 5.124, 5.218], "angles_deg": [90.0, 90.0, 99.2], "volume_per_cation_site_A3": 34.91, "by_element": {"V": {"coordination": 3.0, "bond_A": 1.77, "bader_charge_e": 2.17}, "Zr": {"coordination": 6.7, "bond_A": 2.142, "bader_charge_e": 2.68}, "O": {"coordination": 3.4, "bond_A": 2.137, "bader_charge_e": -1.34}, "N": {"coordination": 1.0, "bond_A": 1.62, "bader_charge_e": -1.13}}}, "r²SCAN": {"a_b_c_A": [5.33, 5.15, 5.21], "angles_deg": [90.0, 90.0, 99.4]}, "PBEsol": {"a_b_c_A": [5.292, 5.125, 5.198], "angles_deg": [90.0, 90.0, 99.6]}, "LDA": {"a_b_c_A": [5.235, 5.08, 5.17], "angles_deg": [90.0, 90.0, 99.5]}, "gap_eV": {"r²SCAN+rVV10": 2.61, "r²SCAN": 2.61, "PBEsol": 2.3, "LDA": 2.32, "HSE06": 3.92}, "last_filled_and_first_empty_levels'_shifts_from_the_polar_phase_eV": {"HSE06": [-0.1, 0.02]}, "lowest_sites_found": [{"what": "N", "bonded_sites": ["V", "Zr", "Zr"], "nearest_dopant_A": 2.1}]}, "antipolar orthorhombic (Pbca)": {"search": "PET-MAD relaxed 91 starts, of which 91 kept this phase, and r²SCAN+rVV10 refined 10.", "r²SCAN+rVV10": {"a_b_c_A": [5.253, 5.021, 5.076], "volume_per_cation_site_A3": 33.47, "by_element": {"V": {"coordination": 3.4, "bond_A": 1.847, "bader_charge_e": 2.16}, "Zr": {"coordination": 6.8, "bond_A": 2.148, "bader_charge_e": 2.69}, "O": {"coordination": 3.4, "bond_A": 2.144, "bader_charge_e": -1.34}, "N": {"coordination": 1.0, "bond_A": 1.632, "bader_charge_e": -1.14}}}, "r²SCAN": {"a_b_c_A": [5.261, 5.034, 5.091]}, "PBEsol": {"a_b_c_A": [5.24, 5.011, 5.064]}, "LDA": {"a_b_c_A": [5.203, 4.975, 5.022]}, "gap_eV": {"r²SCAN+rVV10": 2.59, "r²SCAN": 2.57, "PBEsol": 2.3, "LDA": 2.34, "HSE06": 3.87}, "last_filled_and_first_empty_levels'_shifts_from_the_polar_phase_eV": {"HSE06": [-0.07, 0.0]}, "lowest_sites_found": [{"what": "N", "bonded_sites": ["V", "Zr", "Zr"], "nearest_dopant_A": 2.0}]}, "tetragonal (P4₂/nmc)": {"search": "PET-MAD relaxed 91 starts, of which 90 kept this phase, and r²SCAN+rVV10 refined 6.", "r²SCAN+rVV10": {"a_b_c_A": [5.2, 5.079, 5.079], "volume_per_cation_site_A3": 33.53, "by_element": {"V": {"coordination": 3.9, "bond_A": 1.776, "bader_charge_e": 2.21}, "Zr": {"coordination": 6.6, "bond_A": 2.152, "bader_charge_e": 2.7}, "O": {"coordination": 3.2, "bond_A": 2.137, "bader_charge_e": -1.34}, "N": {"coordination": 1.0, "bond_A": 1.698, "bader_charge_e": -1.35}}, "rms_shift_from_the_pure_phase_A": 0.12, "share_of_Hf_and_Zr_with_eight_bonds_of_those_that_vacancies_allow": 1}, "r²SCAN": {"a_b_c_A": [5.228, 5.089, 5.089]}, "PBEsol": {"a_b_c_A": [5.175, 5.067, 5.067]}, "LDA": {"a_b_c_A": [5.1, 5.032, 5.032]}, "gap_eV": {"r²SCAN+rVV10": 3.04, "r²SCAN": 3.04, "PBEsol": 2.71, "LDA": 2.69, "HSE06": 4.13}, "last_filled_and_first_empty_levels'_shifts_from_the_polar_phase_eV": {"HSE06": [0.08, 0.41]}, "lowest_sites_found": [{"what": "N", "bonded_sites": ["V", "Zr", "Zr", "Zr"], "nearest_dopant_A": 2.1}]}, "non-polar orthorhombic (Pbcn)": {"search": "PET-MAD relaxed 91 starts, of which 90 kept this phase, and r²SCAN+rVV10 refined 6.", "not_found": "In r²SCAN+rVV10 it relaxed to a structure nearer to the tetragonal phase. It ended 0.12 Å rms from the pure tetragonal phase, with 0 atoms over 0.7 Å from its sites, and 4% of the way to the monoclinic phase. That end lies at +14.6 meV per formula unit from the polar phase."}}, "r²SCAN+rVV10_structure_of_the_polar_phase": {"cell_A": [[10.557, 0.0, 0.0], [0.0, 10.105, 0.0], [0.0, 0.0, 10.156]], "fractional_positions": {"V": "0.0250 0.9908 0.0099", "Zr": "0.0160 0.0094 0.4988; 0.9879 0.2371 0.2424; 0.9817 0.2395 0.7529; 0.0153 0.5108 0.9994; 0.0139 0.5049 0.5004; 0.9846 0.7399 0.2507; 0.9853 0.7432 0.7456; 0.2380 0.0108 0.2502; 0.2302 0.0089 0.7552; 0.2621 0.2427 0.0028; 0.2651 0.2416 0.5012; 0.2346 0.5087 0.2511; 0.2332 0.5092 0.7488; 0.2665 0.7415 0.0013; 0.2645 0.7429 0.5004; 0.5133 0.0093 0.0000; 0.5155 0.0107 0.5000; 0.4868 0.2432 0.2501; 0.4827 0.2436 0.7498; 0.5144 0.5091 0.9982; 0.5156 0.5091 0.5005; 0.4850 0.7421 0.2513; 0.4837 0.7429 0.7490; 0.7365 0.0079 0.2471; 0.7329 0.0114 0.7478; 0.7639 0.2426 0.9976; 0.7678 0.2419 0.4960; 0.7362 0.5062 0.2494; 0.7358 0.5101 0.7497; 0.7611 0.7447 0.0036; 0.7652 0.7432 0.4989", "O": "0.1416 0.1468 0.1321; 0.1165 0.1445 0.3780; 0.1344 0.1460 0.6308; 0.0982 0.1292 0.8849; 0.0688 0.4092 0.1764; 0.1839 0.4100 0.4305; 0.0659 0.4104 0.6800; 0.1808 0.4079 0.9261; 0.1349 0.6455 0.1270; 0.1143 0.6428 0.3765; 0.1334 0.6450 0.6258; 0.1142 0.6489 0.8767; 0.0655 0.9121 0.1731; 0.1824 0.9085 0.4253; 0.0678 0.9088 0.6758; 0.1857 0.9140 0.9410; 0.3877 0.1082 0.1263; 0.3666 0.1074 0.3759; 0.3832 0.1065 0.6266; 0.3581 0.1109 0.8765; 0.3193 0.3432 0.1798; 0.4338 0.3409 0.4302; 0.3166 0.3433 0.6784; 0.4317 0.3424 0.9300; 0.3852 0.6074 0.1259; 0.3652 0.6075 0.3761; 0.3840 0.6080 0.6251; 0.3642 0.6067 0.8755; 0.3173 0.8413 0.1808; 0.4332 0.8416 0.4311; 0.3135 0.8414 0.6824; 0.4322 0.8423 0.9284; 0.6376 0.1426 0.1245; 0.6172 0.1440 0.3738; 0.6339 0.1473 0.6240; 0.6061 0.1427 0.8755; 0.5692 0.4091 0.1774; 0.6827 0.4095 0.4277; 0.5666 0.4124 0.6808; 0.6828 0.4117 0.9273; 0.6351 0.6433 0.1255; 0.6159 0.6439 0.3752; 0.6354 0.6451 0.6253; 0.6137 0.6462 0.8758; 0.5675 0.9084 0.1782; 0.6838 0.9114 0.4296; 0.5648 0.9106 0.6786; 0.6844 0.9113 0.9296; 0.8960 0.0995 0.1097; 0.8681 0.1056 0.3675; 0.8844 0.1072 0.6194; 0.8472 0.1264 0.8609; 0.8191 0.3366 0.1791; 0.9341 0.3402 0.4241; 0.8181 0.3461 0.6719; 0.9301 0.3495 0.9260; 0.8849 0.6056 0.1257; 0.8654 0.6067 0.3752; 0.8850 0.6086 0.6250; 0.8648 0.6202 0.8763; 0.8148 0.8362 0.1857; 0.9341 0.8413 0.4289; 0.8178 0.8427 0.6802", "N": "0.9416 0.8732 0.9396"}}, "run_times": ["one phase's search with PET-MAD, and its r²SCAN+rVV10 relaxations in our DFT code, 10 runs (96 atoms): 500 to 1,370 s each on 8 vCPUs (AMD EPYC, AMD EPYC 9755, Intel Xeon, Intel Xeon 6975P-C).", "tighter r²SCAN+rVV10 relaxations of the phases in our DFT code, 4 runs (96 atoms): 48 to 87 s each on 8 vCPUs (AMD EPYC 9755, Intel Xeon 6975P-C).", "r²SCAN+rVV10 single points in our DFT code, with a search for lower electronic states and Bader charges (96 atoms): 3,074 s on 8 vCPUs (AMD EPYC 9755).", "the phases, bands and saddle relaxed again in r²SCAN, in our DFT code, with steps from PET-MAD (96 atoms): 1,986 s on 8 vCPUs (AMD EPYC 9755).", "tighter r²SCAN relaxations of the phases in our DFT code (96 atoms): 203 s on 8 vCPUs (AMD EPYC 9755).", "r²SCAN single points in our DFT code, with a search for lower electronic states (96 atoms): 687 s on 8 vCPUs (AMD EPYC 9755).", "the phases, bands and saddle relaxed again in PBEsol, in our DFT code, with steps from PET-MAD (96 atoms): 1,455 s on 8 vCPUs (AMD EPYC 9755).", "tighter PBEsol relaxations of the phases in our DFT code (96 atoms): 223 s on 8 vCPUs (AMD EPYC 9755).", "PBEsol single points in our DFT code, with a search for lower electronic states (96 atoms): 199 s on 8 vCPUs (AMD EPYC 9755).", "the phases, bands and saddle relaxed again in LDA, in our DFT code, with steps from PET-MAD (96 atoms): 2,164 s on 8 vCPUs (AMD EPYC 9755).", "tighter LDA relaxations of the phases in our DFT code (96 atoms): 144 s on 8 vCPUs (AMD EPYC 9755).", "LDA single points in our DFT code, with a search for lower electronic states (96 atoms): 139 s on 8 vCPUs (AMD EPYC 9755).", "HSE06 single points in our DFT code, with a search for lower electronic states (96 atoms): 60 s on one H100."]}